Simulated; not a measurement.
{"formula": "Co2Ni5Pt2", "space_group": "C2/m", "property": "relaxed structure and formation energy", "method": {"name": "r²SCAN", "program": "dft", "known_error": "On magnetic metals in our tests, it missed measured formation enthalpies by 0.08 eV per atom and volumes by 2% on average. Its competing phases and elements may have used any of our builds. Put on one zero, their energies agreed within 0.13 meV per atom in nine of ten, but about one magnetic run in fifty ended in another state."}, "notes": ["A learned potential took the relaxation's first steps, and DFT finished it. No distortion of lower symmetry was looked for, except any that an order of spins or orbitals brings, so the crystal may be unstable against one.", "The values with spin–orbit coupling rest on a further run, with no atom moved and the spins started along c. All the others leave it out.", "The hull is built from a list of measured and predicted phases of these elements, in the same method. Most of those were relaxed by a learned potential and then loosely by DFT, which in a few left the potential's cell as it was.", "In our tests the cohesive energies of 22 transition metals missed by 0.4 eV per atom on average, and a compound carries its elements' errors in proportion.", "The states at the Fermi level are averaged over about 0.1 eV.", "A label such as Ni1 counts that element's sites, in the structure's order.", "The formation energy is relative to ferromagnetic fcc Co (lower in r²SCAN than its usual form), ferromagnetic fcc Ni and fcc Pt.", "Our list of phases has no other structure of this formula, so none was compared.", "r²SCAN puts the magnetic metals Cr, Fe and Co too low in energy beside many of their compounds, so one that has been made can seem unstable, most of all where that element is among its competing phases. In our tests, the formation energies of CoSb, Co₂P, Zr₂Co, HfCo₂, FeGe, FeSi and Cr₃Si lay about 0.1 to 0.2 eV per atom above measured ones, but those of Pt's alloys with Cr or Fe (CrPt₃, FePt, FePt₃ and Fe₃Pt) lay about as far below.", "r²SCAN can give a metal moments that are too large, or that the real one lacks, and can choose the wrong order."], "values": {"formation_energy_eV_per_atom": -0.059, "energy_above_hull_meV_per_atom": 33, "cohesive_energy_eV_per_atom": 4.96, "band_gap_eV": 0.0, "states_at_fermi_level_per_eV_per_atom": 0.95, "unenhanced_sommerfeld_coefficient_mJ_per_K2_per_mol_of_atoms": 2.23, "density_g_per_cm3": 12.5, "volume_Å3_per_atom": 11.83, "magnetic_order": "ferromagnetic", "kind_of_order_is_decided_in_this_method": true, "net_moment_μB_per_formula_unit": 8.58, "formation_energy_with_spin_orbit_eV_per_atom": -0.056, "band_gap_with_spin_orbit_eV": 0.0, "states_at_fermi_level_with_spin_orbit_per_eV_per_atom": 0.94, "dimensions_of_bonding": 3, "is_polar": false, "nearest_neighbours_Å": {"Co–Ni": 2.43, "Ni–Ni": 2.5, "Ni–Pt": 2.52}, "neighbours": {"Co": "7 Ni at 2.43 to 2.59 Å, 4 Pt (2 at 2.60 and 2 at 2.61 Å) and 1 Co at 2.63 Å [cuboctahedron]", "Ni1": "6 Ni (2 at 2.50 and 4 at 2.51 Å), 2 Pt at 2.53 Å and 4 Co at 2.55 Å [cuboctahedron]", "Ni2": "3 Co (2 at 2.50 and 1 at 2.59 Å), 6 Ni at 2.50 to 2.64 Å and 3 Pt (1 at 2.55 and 2 at 2.57 Å) [cuboctahedron]", "Ni3": "2 Co at 2.43 and 2.56 Å, 7 Ni (4 at 2.51, 1 at 2.64 and 2 at 2.65 Å) and 3 Pt (1 at 2.52 and 2 at 2.57 Å) [cuboctahedron]", "Pt": "7 Ni at 2.52 to 2.57 Å, 4 Co (2 at 2.60 and 2 at 2.61 Å) and 1 Pt at 2.65 Å [cuboctahedron]"}, "lowest_mixture_of_other_formulas": [{"formula": "Ni3Pt", "space_group": "Pm-3m", "share_of_atoms": 0.469, "formation_energy_eV_per_atom": -0.09, "structure_is_from": "the Materials Project"}, {"formula": "Co2NiPt", "space_group": "Cmcm", "share_of_atoms": 0.42, "formation_energy_eV_per_atom": -0.117, "structure_is_from": "our own calculations"}, {"formula": "CoNi8", "space_group": "I4/mmm", "share_of_atoms": 0.111, "formation_energy_eV_per_atom": -0.007, "structure_is_from": "Alexandria"}], "energy_above_that_mixture_meV_per_atom": 33}, "structure": {"cell": {"a": 10.781, "b": 3.634, "c": 5.721, "beta": 108.23}, "sites": [["Co", "4i", 0.4412, 0, 0.6697], ["Ni", "2a", 0, 0, 0], ["Ni", "4i", 0.2172, 0, 0.3287], ["Ni", "4i", 0.3376, 0, 0.9912], ["Pt", "4i", 0.1146, 0, 0.6749]], "relaxed_in": "r²SCAN", "before_relaxation": {"source": "a calculated one from the Alexandria database", "space_group": "C2/m", "cell": {"a": 10.952, "b": 3.633, "c": 5.778, "beta": 108.37}, "sites": [["Co", "4i", 0.441, 0, 0.6706], ["Ni", "2a", 0, 0, 0], ["Ni", "4i", 0.2177, 0, 0.331], ["Ni", "4i", 0.3368, 0, 0.9927], ["Pt", "4i", 0.1139, 0, 0.6735]]}}, "run_times": {"relaxation_and_ground_state": ["The learned potential PET-OMat, first guess at the structure, which DFT may not use (9 atoms): 11 s on 4 vCPUs (AMD EPYC).", "r²SCAN single point, 2 runs (9 atoms): 13 s (100 k-points, spin-polarised) and 15 s (432 k-points, light settings) on 4 vCPUs (AMD EPYC).", "r²SCAN single point, 41 runs (spin-polarised): from 9 s (9 atoms, 450 k-points, light settings) to 68 s (18 atoms, 216 k-points, light settings) on 16 vCPUs, summing to 20 min.", "r²SCAN relaxation, 5 runs (spin-polarised): from 36 s (9 atoms, 972 k-points, 4 steps) to 86 s (18 atoms, 210 k-points, 6 steps) on 16 vCPUs, summing to 4.0 min.", "r²SCAN single point (9 atoms, 432 k-points, spin-polarised, light settings): 2.6 min on 16 vCPUs (AMD EPYC).", "r²SCAN single point with band energies, 2 runs (9 atoms, 972 k-points, bands at 293 k-points, spin-polarised): 36 to 38 s each on 16 vCPUs (AMD EPYC).", "r²SCAN single point with density of states (9 atoms, 225 k-points, 1,800-point k-mesh for the density of states, spin-polarised): 30 s on 16 vCPUs (AMD EPYC).", "r²SCAN+SOC single point with density of states (9 atoms, 225 k-points, 1,800-point k-mesh for the density of states): 73 s on 16 vCPUs (AMD EPYC).", "Together these used 7.9 vCPU-hours."]}}